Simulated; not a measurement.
{"formula": "Ag2FeSiS4", "space_group": "Pc", "property": "electric field gradients and quadrupole couplings", "method": {"name": "r²SCAN", "program": "dft", "known_error": "In our tests on 74 crystals, none a known magnet or with a U, 83 quadrupole couplings lay typically 10% from the measured ones, but small ones can be far off, and in four salts with nearly degenerate d orbitals Fe's Mössbauer splittings were mostly 1.6 to 3 times too large."}, "notes": ["The gradients are for atoms at rest. Vzz is the tensor's principal value of largest size. A coupling is the size of eQVzz/h, for the isotope's tabulated quadrupole moment Q (Stone, IAEA, INDC(NDS)-0833, 2021). A site's number counts its element's sites in the structure's order.", "The gradients are those of the magnetic state, whose order, uneven filling of the orbitals or slight distortion can give a site a gradient or an asymmetry that the structure's symmetry forbids. Where it makes a site's atoms differ, the largest is given. An NQR line leaves out the hyperfine field of that order, which would split it.", "The remaining notes are on the crystal's structure and ground state.", "r²SCAN can choose the wrong magnetic order, or give one to a crystal that really has none."], "caution": "Some of these results are doubtful; see the notes after them.", "values": {"sites": {"Ag1": {"Vzz_1e21_V_per_m2": 3.15, "asymmetry": 0.42}, "Ag2": {"Vzz_1e21_V_per_m2": 3.28, "asymmetry": 0.27}, "Fe": {"Vzz_1e21_V_per_m2": 12.8, "asymmetry": 0.87}, "Si": {"Vzz_1e21_V_per_m2": -0.114, "asymmetry": 0.89}, "S1": {"Vzz_1e21_V_per_m2": 10.1, "asymmetry": 0.2, "Vzz_axis": "along a (towards a neighbouring Si)", "isotope": "33S", "quadrupole_coupling_size_MHz": 17.0, "highest_NQR_line_MHz": 8.54}, "S2": {"Vzz_1e21_V_per_m2": 9.18, "asymmetry": 0.14, "Vzz_axis": "towards a neighbouring Si", "isotope": "33S", "quadrupole_coupling_size_MHz": 15.4, "highest_NQR_line_MHz": 7.73}, "S3": {"Vzz_1e21_V_per_m2": 9.12, "asymmetry": 0.05, "Vzz_axis": "towards a neighbouring Si", "isotope": "33S", "quadrupole_coupling_size_MHz": 15.3, "highest_NQR_line_MHz": 7.65}, "S4": {"Vzz_1e21_V_per_m2": 9.15, "asymmetry": 0.17, "Vzz_axis": "towards a neighbouring Si", "isotope": "33S", "quadrupole_coupling_size_MHz": 15.4, "highest_NQR_line_MHz": 7.72}}}, "structure": {"cell": {"a": 6.436, "b": 6.607, "c": 10.084, "beta": 129.01}, "sites": [["Ag", "2a", 0, 0.1489, 0], ["Ag", "2a", 0.2359, 0.3214, 0.7452], ["Fe", "2a", 0.7458, 0.3178, 0.2396], ["Si", "2a", 0.5008, 0.1857, 0.4935], ["S", "2a", 0.1523, 0.1983, 0.4767], ["S", "2a", 0.4116, 0.3171, 0.2694], ["S", "2a", 0.6124, 0.1237, 0.0062], ["S", "2a", 0.8211, 0.3405, 0.7203]], "relaxed_in": "r²SCAN", "starting_structure": "a calculated one from the Materials Project"}, "ground_state": {"method": "r²SCAN", "program": "dft", "energy_above_hull_meV_per_atom": 6, "magnetic_order": "antiferromagnetic"}, "notes_on_the_results": {"notes": ["By Löwdin's projections, S1's p orbital along the axis of Vzz holds 1.40 electrons, and the two across it 1.73 each on average; S2's p orbital along the axis of Vzz holds 1.40 electrons, and the two across it 1.73 each on average; S4's p orbital along the axis of Vzz holds 1.40 electrons, and the two across it 1.72 each on average. These counts move charge from anions to cations, so they compare only between sites with like neighbours, and to about 0.03 electron. They can explain a change of tens of percent in a gradient, but no smaller one.", "Where the asymmetry is near 1, Vzz's sign and axis say little.", "The remaining notes are on the crystal's structure and ground state.", "Without a U, the gap in r²SCAN of a compound with moments on an open d shell can be several times too narrow."]}, "run_times": {"this_property": ["r²SCAN single point with electric field gradients (32 atoms, 54 k-points, spin-polarised): 2.9 min on 16 vCPUs (AMD EPYC).", "r²SCAN single point (32 atoms, 54 k-points, spin-polarised): 70 s on 16 vCPUs (AMD EPYC).", "Together these used 65 vCPU-minutes."]}}